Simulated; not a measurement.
{"formula": "MgAl2VO6", "space_group": "P1", "property": "spontaneous polarisation and its reversal", "method": {"name": "r²SCAN+U (U = 1 eV on V), by the Berry phase along a path from a relaxed non-polar structure, at 0 K", "program": "The DFT code, with our own scripts for that structure, the path, the branch and the barrier", "known_error": "In our tests on 22 ferroelectric phases, the polarisation at 0 K was typically 28% from the one measured at finite temperature and usually too high, by half or more in all five with barriers under 5 meV per atom. At worst it was 6.6 times the measured one in SrBi₂Ta₂O₉ and 3.5 times in Sn₂P₂S₆, or 1.9 and 2.3 times other published values, which we took up only after seeing those misses. No measurement tests the barrier or the field."}, "notes": ["The polarisation by this route is the change from the reference, a non-polar structure halfway to the reversed crystal, on the one branch that the Berry phase follows over 10 points of a path from there to the crystal, which are interpolated and not relaxed. It is the charge that this route carries, and one that moves other atoms, or turns whole molecules, can give another size or the opposite sign.", "The components add as vectors along the cell's oblique axes, and so aren't projections.", "The shifts of the crystal's sites run from the reference to the crystal, and are measured from the mean of the O atoms.", "References were sought only in the crystal's primitive cell. An antipolar order that needs a larger cell wasn't tried, and could lie far lower, even below the crystal.", "The remaining notes are on the crystal's structure and ground state.", "r²SCAN+U can choose the wrong magnetic order, or give one to a crystal that really has none.", "A U can give moments to a compound with one d electron that really has none, as it does the metal SrVO₃, and VO₂, whose ions really pair."], "caution": "Some of these results are doubtful; see the notes after them.", "structure": {"cell": {"a": 4.846, "b": 4.913, "c": 5.226, "alpha": 62.06, "beta": 89.72, "gamma": 60.77}, "sites": [["Mg", "1a", 0, 0, 0], ["Al", "1a", 0.2964, 0.4177, 0.8691], ["Al", "1a", 0.7873, 0.4323, 0.3655], ["V", "1a", 0.4945, 0.0099, 0.4767], ["O", "1a", 0.0834, 0.5019, 0.1658], ["O", "1a", 0.2113, 0.9071, 0.6589], ["O", "1a", 0.4263, 0.9114, 0.1669], ["O", "1a", 0.5815, 0.2409, 0.6605], ["O", "1a", 0.6723, 0.2536, 0.1719], ["O", "1a", 0.9081, 0.5393, 0.6516]], "relaxed_in": "r²SCAN+U (U = 1 eV on V)", "starting_structure": "a calculated one from the Alexandria database"}, "values": {"spontaneous_polarisation_μC_per_cm2": null, "switching_barrier_upper_bound_meV_per_atom": 242, "polar_well_depth_upper_bound_meV_per_atom": null, "ideal_switching_field_upper_bound_MV_per_cm": null, "polarisation_by_this_route_μC_per_cm2": 125, "its_components_along_the_axes_μC_per_cm2": {"a": 34.8, "b": -95.3, "c": 148}, "quanta_between_branches_μC_per_cm2": {"a": 84.6, "b": 85.8, "c": 91.2}, "shifts_along_the_polarisation_Å": {"Mg": 0.39, "Al1": 0.15, "Al2": 1.66, "V": 0.29, "O1": 0.14, "O2": -0.08, "O3": 0.13, "O4": -0.15, "O5": 0.13, "O6": -0.16}, "reference_band_gap_eV": 1.14, "reference_energy_above_the_crystal_meV_per_atom": null, "reference_structure": {"space_group": "P-1", "cell": {"a": 4.946, "b": 4.953, "c": 5.337, "alpha": 89.24, "beta": 63.12, "gamma": 60.23}, "sites": [["Mg", "1a", 0, 0, 0], ["Al", "2i", 0.3922, 0.3017, 0.9229], ["V", "1g", 0, 0.5, 0.5], ["O", "2i", 0.1245, 0.302, 0.7691], ["O", "2i", 0.1955, 0.1015, 0.2238], ["O", "2i", 0.4813, 0.4164, 0.2236]]}}, "ground_state": {"method": "r²SCAN+U", "program": "dft", "energy_above_hull_meV_per_atom": 57, "magnetic_order": "ferromagnetic"}, "notes_on_the_results": {"notes": ["Those differ slightly, which adds to the error of any difference between the runs, and can by itself fail a check.", "The polarisation is given as this route's and not as the crystal's, since the crystal nearly has a centre of symmetry but for the order of its elements. The route takes ions to other sites, and the crystal's own distortion may give far less.", "Relaxed with its symmetry held, the reference came out 74.0 meV per atom above the crystal. It is given with its own axes, origin and order of sites.", "The path has a hump, 45% of the way from the crystal to the reference. It may be far smaller or absent on a better path, and another route could be easier. Without the hump, the barrier would be the reference's own height.", "The ideal field, which is too unsure to be given as a value, came out as at most 157 MV/cm, from the path's steepest slope of the energy against the polarisation, with the whole crystal turning over at once. Real crystals switch at far lower fields, by moving the walls between domains, if they don't break down first.", "The path has a gap at every point that was calculated.", "Another reference, in space group P-1, lies 307 meV per atom above the crystal. Its unrelaxed path's barrier is 405 meV per atom. By that route the polarisation would be 174 μC/cm² along [1 −0.08 −0.98], since other atoms end in other places, and so more or less charge is carried across the crystal.", "Another reference, in space group P-1, lies 307 meV per atom above the crystal. It gives no polarisation, since the electrons' state and its Berry phase couldn't be followed smoothly to it.", "With a U this crystal's electrons have several states, which weren't searched again in the reference. That could therefore lie lower, so its energy, the well's depth and the field aren't given as values. Where a reference slides back into the crystal, it is relaxed again from a symmetric filling of the orbitals, which can leave it tens of meV per atom too high."]}, "run_times": {"this_property": ["r²SCAN+U relaxation, 6 runs (10 atoms, spin-polarised): from 8 s (100 k-points, 2 steps) to 56 s (120 k-points, 19 steps) on 16 vCPUs (Intel Xeon), summing to 2.6 min.", "r²SCAN+U single point, 2 runs (10 atoms, 441 k-points, spin-polarised): 20 to 25 s each on 16 vCPUs (Intel Xeon).", "r²SCAN+U single point with band energies, 9 runs (10 atoms, spin-polarised): from 11 s (441 k-points, bands at 15 k-points) to 51 s (441 k-points, bands at 342 k-points) on 16 vCPUs, summing to 3.8 min.", "r²SCAN+U single point with Berry-phase polarisation, 18 runs (10 atoms, spin-polarised): from 22 s (7×7×7 k-mesh) to 84 s (8×8×8 k-mesh) on 16 vCPUs (Intel Xeon), summing to 13 min.", "r²SCAN+U single point with Berry-phase polarisation, 18 runs (10 atoms, 7×7×7 k-mesh, spin-polarised): 23 to 91 s each on 16 vCPUs, summing to 20 min.", "Together these used 11 vCPU-hours."]}}